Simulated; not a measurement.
{"step": "Cu(dmap)2* → Cu(CH3N(CH3)CH2CH(CH2)O)(dmap)* + H*", "covered_by": "C2H5*, 5 in the cell, or 2.7 a nm²", "abbreviations": {"dmap": "1-dimethylamino-2-propoxide, C5H12NO"}, "face": "θ-CuAl₂(001)", "about": "Part of a network of reactions for the thermal atomic layer deposition of CuAl2 on itself. The slab was cut from the crystal at rev-vdW-DF2's lattice (a = 6.044, c = 4.870 Å), and is 7.1 Å thick, with its lowest 55% of atoms held and Al outermost. In rev-vdW-DF2 it had the lowest surface energy of 29 endings of 9 low-index faces that aren't polar, each in its smallest cell, at chemical potentials midway between those of the film's equilibria with its two neighbouring solids. In rev-vdW-DF2's tests of this slab with Cl, CO and an adatom, a finer k-mesh than the energies' moved an energy of adsorption by up to 0.07 eV (5.8%), a wider cell (where the site was the same) by 0.02 eV (1.8%), and more held layers by 0.10 eV (8.0%), where the percentages are of those energies' mean size. The film is taken to be this form of the crystal, though it may grow in another, or be amorphous.", "method": "Plane-wave PAW DFT in our DFT code. rev-vdW-DF2 made the structures and vibrations, from starts that learned potentials proposed, and r²SCAN+rVV10, optB88-vdW and RPBE are single points on those structures. optB88-vdW is close kin to rev-vdW-DF2, so their agreement shows little. RPBE has no dispersion, so it binds large fragments too weakly, to the slab and to each other. A star marks what is adsorbed. Energies are electronic, with no zero-point energy unless they say so. PET-MAD ran with D3 dispersion. The slab is Al80Cu30, with its lowest 60 atoms held, in a cell of 1.83 nm² by 25 Å, with a dipole correction. Its k-mesh is 2×2 shifted for structures and 3×3 for energies, which are extrapolated from a Gaussian smearing of 0.2 eV. Each energy had a search for lower electronic states. rev-vdW-DF2's also tested for a magnet, and the other methods have spin only where it found one. In a bond or a structure the slab's atoms are marked (s) and the layer's (l), and z is from the slab's highest atom under the layer alone. Atoms count as bonded within 1.22 times the sum of their covalent radii plus 0.1 Å, and hollows of different stacking aren't told apart. Wavenumbers are with the slab held still, so by the reduced mass the stretch of a bond to one of its atoms is too low, by up to about half where that atom is much the lighter. The layer is held still too, so the stretch of a heavy atom's bond to one of its light atoms can be several times too low. The layer's copies are spectators, and whatever the equation names is added to them. Every structure has that same count, which stay whole on the slab but are arranged anew, and its energy is taken against the layer alone, as its own search arranged it, which needn't be the lowest way. What is added can squeeze the spectators into the rest of a small cell, which can cost more than on a wide face at this coverage. Only a metal atom that is added, bare or in a complex, may bond to spectators, and not if one of its ligands is their like. Any other bond to one counts as another species, and so as another step. Whether such a layer would form, or last at a process's temperature, isn't tested here. Each reactant and product is at its lowest found, in a cell of its own with the whole layer. But Cu(dmap)2* was sought by landing the free molecule, so a lower form may lie behind a barrier. A path may pass through such a form, and the values still count from the given one.", "the_layer_alone_in_rev-vdW-DF2": {"copies_by_their_bonds": {"C to 1 Al": 5}}, "search": "The learned potential PET-MAD began 18 scans and 40 guesses with the bonds half made, tried tops in 112 further arrangements of the spectators, and refined the lowest. A further search put DFT's top on the clean face among the spectators. DFT tried only the lowest few paths, and a lower one may exist. Moves between sites, of the spectators too, are taken to be faster than the step.", "known_errors": ["Against 15 barriers of small molecules on Ru, Rh, Ir and NiAl, derived from measurements (three are those of functionals that match molecular beams, one of them RPBE), the mean absolute error was 0.41 eV (46% of the mean size) in rev-vdW-DF2, 0.50 (55%) in r²SCAN+rVV10, 0.35 (39%) in optB88-vdW and 0.16 (18%) in RPBE. On average rev-vdW-DF2 put the 7 from the gas 0.56 eV (77%) too low, the 5 splittings on the surface 0.29 eV (31%) too low and the 3 recombinations 0.28 eV (22%) too high. In rev-vdW-DF2, 29 differences between them of over 0.2 eV (0.87 on average) were 58% off, and 86% had the right sign. So rev-vdW-DF2 missed our pass mark (0.2 eV and 25%, with differences under 50% off and 85% right in sign). RPBE met it. Trends between faces are barely tested. No measured case had a halogen, a precursor or a large ligand, or was on Mo or a silicide.", "In all 26 whole reactions that were checked against tabulated enthalpies (of metal halides, carbonyls and RuO₄), all four methods put the way from the gaseous precursor to the film too far uphill, by a mean 1.6 to 1.9 eV a molecule (47% to 57% of the mean size). Their spread doesn't show this error, and how it's shared among the steps is unknown.", "That check is of clean faces. Among spectators only two values were checked, water's binding among O on Ru and CO's barrier to burning among O on Rh (with 0.44 of a layer, against the measured 0.5), and the mean absolute error was 0.18 eV (20% of the mean size) in rev-vdW-DF2, 0.33 (37%) in r²SCAN+rVV10, 0.18 (21%) in optB88-vdW and 0.27 (30%) in RPBE. These are too few for a pass.", "A lower arrangement may exist. A fragment that is no step's reactant has seldom had such a start.", "Of 161 random states and tops on covered faces, a search twice as long from another seed found one lower by over 0.1 eV for 29 (18%), by 1.12 eV at most, and only a higher one for 25. It found one for 1 of the 2 that had none.", "In 14 random cases with no spin in the narrower cells, VASP's r²SCAN+rVV10 gave the saddles' heights over their two ends within 0.008 eV of this program's on average (1.0% of their mean size), and 0.04 eV at worst."], "outcome": "The top is a saddle that was converged on DFT's forces, with a negative curvature along its mode. DFT relaxations from its two sides gave the structures before and after it. Those could stop at 0.05 eV/Å, so either may be a shelf and no true minimum.", "top_above_the_reactants_eV": {"covered": {"rev-vdW-DF2": 1.55, "r²SCAN+rVV10": 1.58, "optB88-vdW": 1.59, "RPBE": 1.61, "range": "0.06 eV, 4% of their mean size (0.04 eV without RPBE)"}, "clean": {"rev-vdW-DF2": 1.85, "r²SCAN+rVV10": 1.95, "optB88-vdW": 1.85, "RPBE": 1.78}}, "top_above_the_free_molecule_eV": {"covered": {"rev-vdW-DF2": -3.2, "r²SCAN+rVV10": -3.55, "optB88-vdW": -3.52, "RPBE": 0.02, "range": "3.57 eV, 139% of their mean size (0.35 eV without RPBE)", "signs": "too near zero to tell"}, "clean": {"rev-vdW-DF2": -2.99, "r²SCAN+rVV10": -3.1, "optB88-vdW": -3.16, "RPBE": -0.86}}, "rise_of_the_top_from_the_clean_face_eV": {"rev-vdW-DF2": -0.21, "r²SCAN+rVV10": -0.45, "optB88-vdW": -0.36, "RPBE": 0.88, "range": "1.33 eV, 280% of their mean size (0.24 eV without RPBE)", "signs": "differ, but only by RPBE's"}, "entrance": "PET-MAD pressed the molecule through the layer onto the slab and lifted it off in several ways, and DFT relaxed only the highest point of the lowest one or two, with the height of its centre held and springs that keep its bonds from stretching far, which can raise it. A point whose layer then moved by over 0.8 Å is passed over, so the easiest way in may be lower. It lay 5.6 Å from the slab, and at -0.20 eV against the free molecule in rev-vdW-DF2. So no clear barrier over the gas was seen, but the potential may hide one further in. The layer moved by up to 0.7 Å in that relaxation, so a point further in may lie higher.", "rates": {"about": "By transition-state theory, at kT/h over the highest in free energy of the top and the two sides, with no tunnelling, diffusion or count of equivalent paths. Where two fragments meet, a constant is per site, and is to be multiplied by both coverages. The adsorbate's atoms vibrate harmonically on a rigid slab, with imaginary modes and those under 50 cm⁻¹ raised to that, which understates the entropy of what is loosely bound. They leave out the layer's own vibrations and the entropy of its arrangements. The products apart have no energy here, so no rise to them is counted.", "°C": [200, 300, 400], "forward": {"rev-vdW-DF2_zero_point_change_to_the_top_eV": -0.22, "rev-vdW-DF2_prefactor_over_the_top_at_300_°C_per_s": "5.4e+12", "log10_rate_constant_per_s": {"rev-vdW-DF2": [-1.5, 1.1, 2.9], "r²SCAN+rVV10": [-1.8, 0.8, 2.6], "optB88-vdW": [-2.0, 0.7, 2.5], "RPBE": [-2.2, 0.5, 2.4], "range": [0.7, 0.6, 0.5], "range_without_RPBE": [0.5, 0.4, 0.4]}}, "from_the_gas": {"about": "Of an ideal gas that is trapped at every collision, and then either leaves or takes this step, on 15 sites a nm². It assumes a free way to where the path begins, which may be a ready hole in the layer, so the real chance may be orders of magnitude lower.", "collisions_per_site_and_s_at_10_Pa": [4900.0, 4500.0, 4100.0], "log10_chance_per_collision_if_the_way_in_is_free": {"rev-vdW-DF2": [0.0, 0.0, 0.0], "r²SCAN+rVV10": [0.0, 0.0, 0.0], "optB88-vdW": [0.0, 0.0, 0.0], "RPBE": [-6.4, -6.4, -6.5], "range": [6.4, 6.4, 6.5], "range_without_RPBE": [0.0, 0.0, 0.0]}}}, "in_rev-vdW-DF2": {"apart": {"Cu(dmap)2*": "Cu to 3 Al; O to 1 Al; N to 1 Al; O to 2 Al"}, "along_the_path": {"before": {"eV_against_the_top_on_the_structures_mesh": -1.56, "parting_C21–H24_Å": 1.1, "bonded": "Cu to 3 Al; O to 1 Al; N to 1 Al; O to 2 Al"}, "top": {"eV_against_the_top_on_the_structures_mesh": 0.0, "parting_C21–H24_Å": 1.64, "bonded": "Cu to 3 Al; O to 1 Al; N to 1 Al; C to 1 Al (×2); H to 1 Al; O to 2 Al"}, "after": {"eV_against_the_top_on_the_structures_mesh": -1.2, "parting_C21–H24_Å": 2.92, "bonded": "Cu to 3 Al; O to 1 Al; N to 1 Al; C to 1 Al (×2); H to 2 Al; O to 2 Al"}}, "at_the_top": {"bonds_to_the_slab_Å": {"Cu1–Al(s)": [2.43, 2.46, 2.6], "O8–Al(s)": [1.81], "N12–Al(s)": [2.3], "C21–Al(s)": [2.29], "H24–Al(s)": [1.91], "C25–Al(s)": [2.54], "O27–Al(s)": [1.85, 1.9]}, "own_bonds_Å": {"C2–C6": 1.52, "Cu1–O8": 2.17, "C6–O8": 1.42, "C6–C9": 1.54, "C9–N12": 1.49, "N12–C13": 1.48, "N12–C17": 1.48, "C21–C25": 1.53, "C25–O27": 1.45, "C25–C28": 1.52, "Cu1–N31": 2.12, "C28–N31": 1.5, "N31–C32": 1.48, "N31–C36": 1.48}, "bader_charge_e": -2.98, "bader_charges_e": {"Cu1": -0.45, "C2": 0.02, "C6": 0.53, "O8": -1.32, "C9": 0.28, "N12": -1.07, "C13": 0.28, "C17": 0.27, "C21": -0.35, "C25": 0.44, "O27": -1.46, "C28": 0.29, "N31": -0.93, "C32": 0.28, "C36": 0.3}, "work_function_eV": {"the_layer_alone": 4.24, "with_it": 3.01}, "wavenumbers_cm-1": "1233i 68 77 83 85 101 109 117 123 129 142 157 164 188 197 201 204 208 220 241 247 270 285 301 309 314 328 342 380 395 410 429 439 461 464 488 500 505 575 618 753 815 817 853 862 901 923 941 946 960 977 997 1002 1013 1043 1058 1069 1082 1086 1088 1102 1140 1148 1157 1161 1211 1211 1233 1250 1262 1282 1282 1307 1312 1343 1346 1357 1379 1388 1390 1402 1405 1413 1419 1424 1427 1427 1430 1437 1438 1443 1448 1451 1455 2827 2866 2866 2876 2883 2892 2894 2898 2946 2960 2973 2975 2986 2990 2999 3003 3010 3031 3034 3040 3046 3049 3050", "to_the_nearest_spectators_Å": ["H19–H(l) 2.00", "H33–H(l) 2.09", "H33–H(l) 2.30"], "structure_Å": "Cu1 0.00 0.00 1.39; C2 -3.00 -1.23 3.77; H3 -2.12 -0.93 4.37; H4 -3.89 -1.15 4.41; H5 -2.87 -2.28 3.48; C6 -3.15 -0.37 2.53; H7 -4.08 -0.68 2.01; O8 -2.07 -0.61 1.64; C9 -3.24 1.13 2.87; H10 -3.41 1.27 3.95; H11 -2.28 1.60 2.60; N12 -4.30 1.91 2.16; C13 -4.21 3.31 2.63; H14 -4.33 3.35 3.73; H15 -4.99 3.91 2.16; H16 -3.23 3.73 2.35; C17 -5.63 1.39 2.56; H18 -5.75 0.34 2.25; H19 -6.42 1.98 2.08; H20 -5.75 1.46 3.66; C21 1.52 4.81 1.96; H22 2.35 5.16 2.59; H23 0.57 5.21 2.33; H24 1.97 5.96 0.87; C25 1.49 3.29 1.84; H26 2.53 2.92 1.71; O27 0.76 3.05 0.60; C28 0.82 2.56 2.99; H29 -0.25 2.83 3.01; H30 1.28 2.92 3.93; N31 0.92 1.07 2.97; C32 2.34 0.66 2.97; H33 2.41 -0.42 3.16; H34 2.90 1.20 3.76; H35 2.81 0.85 1.99; C36 0.30 0.57 4.23; H37 0.86 0.94 5.11; H38 -0.73 0.92 4.29; H39 0.32 -0.53 4.23; Al(s) 0.36 1.59 -0.45; Al(s) -2.01 -0.52 -0.17; Al(s) 0.75 -1.37 -0.48; Al(s) -4.15 1.79 -0.14; Al(s) 1.30 4.63 -0.31; H(l) -7.24 3.75 2.51; H(l) 1.74 -2.29 2.50; H(l) 4.18 -1.76 2.56"}}, "doubts": ["Some of these results are doubtful; see the notes after them."], "notes_on_the_results": {"doubts": ["Cu(dmap)2*, with the layer, moves an atom of the slab by about 0.95 Å, so it doesn't simply lie on the face as that was cut.", "In rev-vdW-DF2 1 of 5 starts of Cu(dmap)2* didn't stay as they were. The lowest of those became Cu(dmap)* + dmap*, 0.02 eV above the given state, which may be short-lived.", "Cu(dmap)2* on the clean face is 0.27 eV higher in rev-vdW-DF2 in the lowest pose found with no bond past the usual limit.", "The top, with the layer, moves an atom of the slab by about 0.95 Å, so it doesn't simply lie on the face as that was cut."]}, "run_times": ["a search for a fragment's layers with the learned potential PET-MAD (250 atoms): 13,438 s on 16 vCPUs (AMD EPYC).", "anneals by molecular dynamics, and relaxations with a learned potential, and not DFT (145 atoms): 63 s on one shared H100.", "relaxations with a learned potential, and not DFT (145 atoms): 2 s on one shared H100.", "rev-vdW-DF2 relaxation of a slab in our DFT code, 5 runs (145 atoms): 210 to 489 s each on 16 vCPUs (AMD EPYC, Intel Xeon).", "rev-vdW-DF2 single point on a slab in our DFT code, with a search for lower electronic states, 3 runs (145 to 184 atoms): 80 to 715 s each on 16 vCPUs (AMD EPYC, Intel Xeon).", "a search for a fragment's poses with the learned potential PET-MAD (149 atoms): 1,717 s on 16 vCPUs (AMD EPYC).", "a search for a step's saddles with the learned potential PET-MAD, 3 runs (149 to 184 atoms): 1,562 to 2,969 s each on 16 vCPUs (AMD EPYC).", "a search for a fragment's poses among spectators with the learned potential PET-MAD (184 atoms): 5,250 s on 16 vCPUs (Intel Xeon).", "rev-vdW-DF2 search for a saddle and its ends in our DFT code, with the learned potential PET-MAD choosing the steps, 3 runs (184 atoms): 898 to 3,992 s each on 16 vCPUs (AMD EPYC, Intel Xeon).", "r²SCAN+rVV10 single point on a slab in our DFT code, with a search for lower electronic states, 2 runs (145 to 184 atoms): 206 to 292 s each on 16 vCPUs (AMD EPYC).", "optB88-vdW single point on a slab in our DFT code, with a search for lower electronic states, 2 runs (145 to 184 atoms): 91 to 94 s each on 16 vCPUs (AMD EPYC, Intel Xeon).", "RPBE single point on a slab in our DFT code, with a search for lower electronic states, 2 runs (145 to 184 atoms): 69 to 73 s each on 16 vCPUs (AMD EPYC).", "rev-vdW-DF2 force constants of an adsorbate by finite differences in our DFT code, 7 runs (184 atoms): 845 to 1,844 s each on 16 vCPUs (AMD EPYC, Intel Xeon)."]}